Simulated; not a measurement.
{"formula": "CrCo2Ni", "space_group": "P4/mmm", "property": "electric field gradients and quadrupole couplings", "method": {"name": "r²SCAN", "program": "our DFT code", "known_error": "In our tests on 74 crystals, none a known magnet or with a U, 83 quadrupole couplings lay typically 10% from the measured ones, but small ones can be far off, and in four salts with nearly degenerate d orbitals Fe's Mössbauer splittings were mostly 1.6 to 3 times too large."}, "notes": ["The gradients are for atoms at rest. Vzz is the tensor's principal value of largest size. A coupling is the size of eQVzz/h, for the isotope's tabulated quadrupole moment Q (Stone, IAEA, INDC(NDS)-0833, 2021).", "The gradient at Ni is less sure than the known error says. In our repeats of gradients over 0.3 × 10²¹ V/m² that passed our other checks, our DFT code's and VASP's sizes differed by over a quarter at 17 of 48 sites of Ni and 12 of 44 of Ir, against 4% of all others.", "The gradients are those of the magnetic state, whose order, uneven filling of the orbitals or slight distortion can give a site a gradient or an asymmetry that the structure's symmetry forbids. Where it makes a site's atoms differ, the largest is given. An NQR line leaves out the hyperfine field of that order, which would split it.", "The remaining notes are on the crystal's structure and ground state.", "r²SCAN puts the magnetic metals Cr, Fe and Co too low in energy beside many of their compounds, so one that has been made can seem unstable, most of all where that element is among its competing phases.", "r²SCAN can give a metal moments that are too large, or that the real one lacks, and can choose the wrong order."], "caution": "Some of these results are doubtful; see the notes after them.", "structure": {"cell": {"a": 3.497, "c": 3.632}, "sites": [["Cr", "1a", 0, 0, 0], ["Co", "2e", 0, 0.5, 0.5], ["Ni", "1c", 0.5, 0.5, 0]], "relaxed_in": "r²SCAN", "starting_structure": "a calculated one from the Alexandria database"}, "values": {"sites": {"Cr": {"Vzz_1e21_V_per_m2": -0.19, "asymmetry": 0.0, "isotope": "53Cr", "quadrupole_coupling_size_MHz": 0.677, "highest_NQR_line_MHz": 0.339}, "Co": {"Vzz_1e21_V_per_m2": -1.41, "asymmetry": 0.29, "Vzz_axis": "along c", "isotope": "59Co", "quadrupole_coupling_size_MHz": 14.3, "highest_NQR_line_MHz": 3.04}, "Ni": {"Vzz_1e21_V_per_m2": -2.45, "asymmetry": 0.0, "isotope": "61Ni", "quadrupole_coupling_size_MHz": 9.61, "highest_NQR_line_MHz": 4.81}}}, "ground_state": {"method": "r²SCAN", "program": "our DFT code", "energy_above_hull_meV_per_atom": 131, "magnetic_order": "ferrimagnetic"}, "notes_on_the_results": {"notes": ["By Löwdin's projections, Co's d orbitals hold 7.80 electrons, and dxy + dx²−y² − (dxz + dyz)/2 − dz² is −0.07, with z along the axis of Vzz. These counts move charge from anions to cations, so they compare only between sites with like neighbours, and to about 0.03 electron. A positive imbalance makes Vzz more positive, but uneven p orbitals, which aren't counted, often outweigh it.", "At Cr and Ni, a coarser mesh of k-points may change the gradient by up to a quarter, or by 0.04 × 10²¹ V/m² where it is small."]}, "run_times": {"this_property": ["Our DFT code, r²SCAN single point with electric field gradients, 2 runs (4 atoms, spin-polarised): 60 s (8,670 k-points) and 3.3 min (22,218 k-points) on 16 vCPUs (Intel Xeon).", "Our DFT code, r²SCAN single point (4 atoms, 4,608 k-points, spin-polarised): 2.4 min on 4 vCPUs (Intel Xeon).", "Together these used 78 vCPU-minutes."]}}